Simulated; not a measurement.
{"formula": "MgMnPd14", "space_group": "P4/mmm", "property": "magnetic ground state among collinear orders", "method": {"name": "r²SCAN", "program": "dft", "known_error": "On metals of V to Ni other than oxides and halides in our tests, it told rightly whether a magnet has a net moment or is an antiferromagnet in 82 of 96, made strong magnets' net moments 14% too large on average, and gave moments to 13 of 22 that have no magnetic order. Its competing phases and elements may have used any of our builds. Put on one zero, their energies agreed within 0.13 meV per atom in nine of ten, but about one magnetic run in fifty ended in another state."}, "notes": ["The moments are spins alone, and a site's is that within a sphere whose radius is about 0.4 of its atom's shortest bond.", "A label such as Pd1 counts that element's sites, in the structure's order.", "Moments that are too large can reverse the polarisation's sign, as they do in iron.", "In our tests r²SCAN made most magnetic metals' net moments too large, a few by over half. A weak moment can be several times too large, and even a large one may not be real."], "caution": "Some of these results are doubtful; see the notes after them.", "structure": {"cell": {"a": 5.519, "c": 7.856}, "sites": [["Mg", "1a", 0, 0, 0], ["Mn", "1c", 0.5, 0.5, 0], ["Pd", "1b", 0, 0, 0.5], ["Pd", "1d", 0.5, 0.5, 0.5], ["Pd", "2e", 0, 0.5, 0.5], ["Pd", "2f", 0, 0.5, 0], ["Pd", "8r", 0.2508, 0.2508, 0.2472]], "relaxed_in": "r²SCAN", "starting_structure": "a calculated one from the Alexandria database"}, "values": {"magnetic_order": "ferromagnetic", "kind_of_order_is_decided_in_this_method": true, "net_moment_μB_per_formula_unit": 7.54, "magnetisation_T": 0.37, "site_moments_μB": {"Mn": 4.19, "Pd1": 0.09, "Pd2": 0.22, "Pd3": 0.26, "Pd4": 0.26, "Pd5": 0.26}, "spin_polarisation_at_fermi_level_percent": -30, "list_of_orders": [{"order": "parallel spins", "energy_meV_per_magnetic_atom": 0}, {"order": "spins opposed in none of the Mn–Mn pairs at 5.52 Å and half at 7.86 Å", "energy_meV_per_magnetic_atom": 7.8}, {"order": "spins opposed in none of the Mn–Mn pairs at 5.52 Å and all at 7.86 Å", "energy_meV_per_magnetic_atom": 14.1}, {"order": "spins opposed in half of the Mn–Mn pairs at 5.52 Å and none at 7.86 Å", "energy_meV_per_magnetic_atom": 38}, {"order": "spins opposed in all of the Mn–Mn pairs at 5.52 Å and none at 7.86 Å", "energy_meV_per_magnetic_atom": 41}]}, "ground_state": {"method": "r²SCAN", "program": "dft", "energy_above_hull_meV_per_atom": 8}, "notes_on_the_results": {"notes": ["By their coarse meshes of k-points, the list's energies can be several meV off.", "The polarisation is averaged over about 0.1 eV, and is negative since it favours the minority spin.", "This is the lowest state found from seven collinear starts. The list's distances and energies, per Mn, are from rougher runs with fewer k-points, on the structure relaxed from parallel spins. With the two compared states relaxed and with the full k-points, the best other state of short period (spins opposed in none of the pairs at 5.52 Å and all at 7.86 Å) lies 20 meV per Mn higher. An order that turns over less often, as with two layers up and two down, or unevenly, as with one spin in four, lies closer to parallel spins, at +12.5 meV per Mn with the full k-points, but isn't counted as the best other state. The list leaves out further states, from +45 up."]}}